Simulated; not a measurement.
{"step": "SiHF2* → SiF2* + H*", "face": "C49-TiSi₂(021)", "about": "Part of a network of reactions for the thermal atomic layer deposition of TiSi2 on itself. The slab was cut from the crystal at rev-vdW-DF2's lattice (a = 3.537, b = 13.585, c = 3.572 Å), and is 8.6 Å thick, with its lowest 56% of atoms held and Si outermost. In rev-vdW-DF2 it had the lowest surface energy, by only 0.1%, of 34 endings of 9 low-index faces that aren't polar, each in its smallest cell, at chemical potentials midway between those of the film's equilibria with its two neighbouring solids. In rev-vdW-DF2's tests of this slab with Cl, CO and an adatom, a finer k-mesh than the energies' moved an energy of adsorption by up to 0.010 eV (0.7%), a wider cell (where the site was the same) by 0.01 eV (0.8%), and more held layers by 0.04 eV (3.3%), where the percentages are of those energies' mean size. By rev-vdW-DF2's static energies this ending would take up more Si even at the film's Si-poor limit, so a lone fragment here binds to a face that would probably be partly covered. The solid TiSi2 of a cycle's reactions is the usual form, against which this one's static energy is -0.015 eV an atom in rev-vdW-DF2. The film is taken to be this form of the crystal, though it may grow in another, or be amorphous.", "method": "Plane-wave PAW DFT in our DFT code. rev-vdW-DF2 made the structures and vibrations, from starts that learned potentials proposed, and r²SCAN+rVV10, optB88-vdW and RPBE are single points on those structures. optB88-vdW is close kin to rev-vdW-DF2, so their agreement shows little, and RPBE has no dispersion, so it binds large fragments too weakly. A star marks what is adsorbed. Each fragment is alone in its cell on a clean face, where a film that grows is crowded and rough. Energies are electronic, with no zero-point energy unless they say so. The slab is Ti30Si60, with its lowest 50 atoms held, in a cell of 1.36 nm² by 25 Å, with a dipole correction. Its k-mesh is 2×2 shifted for structures and 3×3 for energies, which are extrapolated from a Gaussian smearing of 0.2 eV. Each energy had a search for lower electronic states. rev-vdW-DF2's also tested for a magnet, and the other methods have spin only where it found one. Wavenumbers are with the slab held still, so by the reduced mass the stretch of a bond to one of its atoms is too low, by up to about half where that atom is much the lighter. Reactants and products are each at their lowest found, and apart, from runs that aren't among those timed here. Atoms count as bonded within 1.22 times the sum of their covalent radii plus 0.1 Å, and hollows of different stacking aren't told apart.", "search": "The learned potential PET-MAD began 18 scans and 40 guesses with the bonds half made, and refined the lowest, which it also tried at 24 other places. Another learned potential climbed from 32 copies of the lowest tops. DFT tried 2 of the lowest paths, and a lower one may exist. Moves between sites and conformers are taken to be faster than the step. One calculator jumped between all these structures, which is the likely cause of any warning on its trajectory's energy.", "known_errors": ["Against 15 barriers of small molecules on Ru, Rh, Ir and NiAl, derived from measurements (three are those of functionals that match molecular beams, one of them RPBE), the mean absolute error was 0.41 eV (46% of the mean size) in rev-vdW-DF2, 0.50 (55%) in r²SCAN+rVV10, 0.35 (39%) in optB88-vdW and 0.16 (18%) in RPBE. On average rev-vdW-DF2 put the 7 from the gas 0.56 eV (77%) too low, the 5 splittings on the surface 0.29 eV (31%) too low and the 3 recombinations 0.28 eV (22%) too high. In rev-vdW-DF2, 29 differences between them of over 0.2 eV (0.87 on average) were 58% off, and 86% had the right sign. So rev-vdW-DF2 missed our pass mark (0.2 eV and 25%, with differences under 50% off and 85% right in sign). RPBE met it. Trends between faces are barely tested. No measured case had a halogen, a precursor or a large ligand, or was on Mo or a silicide.", "A random 162 steps were searched again on PET-MAD alone, about three times as hard and from another seed. In rev-vdW-DF2 its top was over 0.1 eV lower (about 14% of a typical barrier) in 24, and that much higher in 11. Only 10 of the lower ones were converged saddles that lead to the products, and those were at most 0.5 eV lower.", "As a test of the program alone, VASP made r²SCAN+rVV10 single points on the same structures for 1099 steps of smaller fragments without spin. Its barriers differed from our DFT code's by a mean 0.004 eV (0.6% of their mean size), and by at most 0.03."], "outcome": "The top is a saddle that was converged on DFT's forces, with a negative curvature along its mode. DFT relaxations from its two sides gave the structures before and after it. Those could stop at 0.05 eV/Å, so either may be a shelf and no true minimum.", "top_above_the_reactants_eV": {"rev-vdW-DF2": 0.51, "r²SCAN+rVV10": 0.61, "optB88-vdW": 0.55, "RPBE": 0.56, "range": "0.10 eV, 18% of their mean size (0.10 eV without RPBE)"}, "reaction_energy_eV": {"rev-vdW-DF2": -0.23, "r²SCAN+rVV10": -0.36, "optB88-vdW": -0.18, "RPBE": -0.29, "range": "0.18 eV, 68% of their mean size (0.18 eV without RPBE)", "signs": "agree"}, "rates": {"about": "By transition-state theory, at kT/h over the highest in free energy of the top and the two sides, with no tunnelling, diffusion or count of equivalent paths. Where two fragments meet, a constant is per site, and is to be multiplied by both coverages. The adsorbate's atoms vibrate harmonically on a rigid slab, with imaginary modes and those under 50 cm⁻¹ raised to that, which understates the entropy of what is loosely bound.", "°C": [200, 300, 400], "forward": {"rev-vdW-DF2_zero_point_change_to_the_top_eV": -0.09, "rev-vdW-DF2_prefactor_over_the_top_at_300_°C_per_s": "7.4e+12", "log10_rate_constant_per_s": {"rev-vdW-DF2": [8.3, 9.1, 9.7], "r²SCAN+rVV10": [7.3, 8.3, 9.0], "optB88-vdW": [7.9, 8.8, 9.5], "RPBE": [7.8, 8.7, 9.4], "range": [1.0, 0.8, 0.7], "range_without_RPBE": [1.0, 0.8, 0.7]}}, "backward": {"rev-vdW-DF2_zero_point_change_to_the_top_eV": -0.04, "rev-vdW-DF2_prefactor_over_the_top_at_300_°C_per_s": "7.1e+12", "log10_rate_constant_per_s": {"rev-vdW-DF2": [5.3, 6.6, 7.6], "r²SCAN+rVV10": [2.9, 4.7, 5.9], "optB88-vdW": [5.4, 6.8, 7.7], "RPBE": [4.2, 5.7, 6.8], "range": [2.5, 2.1, 1.8], "range_without_RPBE": [2.5, 2.1, 1.8]}}}, "in_rev-vdW-DF2": {"apart": {"SiHF2*": "Si to 1 Si and 1 Ti; H to 1 Ti", "SiF2*": "Si to 2 Si", "H*": "H to 1 Si"}, "along_the_path": {"before": {"eV_against_the_top_on_the_structures_mesh": -0.49, "parting_Si2–H3_Å": 1.56, "bonded": "Si to 1 Si and 1 Ti; H to 1 Ti"}, "top": {"eV_against_the_top_on_the_structures_mesh": 0.0, "parting_Si2–H3_Å": 2.18, "bonded": "Si to 1 Si and 1 Ti; H to 1 Si and 1 Ti"}, "after": {"eV_against_the_top_on_the_structures_mesh": -0.06, "parting_Si2–H3_Å": 2.68, "bonded": "Si to 1 Si and 1 Ti; H to 1 Si and 2 Ti"}}, "at_the_top": {"bonds_to_the_slab_Å": {"Si2–Si(s)": [2.38], "Si2–Ti(s)": [2.55], "H3–Si(s)": [1.68], "H3–Ti(s)": [1.91]}, "own_bonds_Å": {"F1–Si2": 1.61, "Si2–F4": 1.61}, "bader_charge_e": -0.71, "bader_charges_e": {"F1": -0.87, "Si2": 1.55, "H3": -0.54, "F4": -0.85}, "work_function_eV": {"clean": 4.95, "with_it": 5.18}, "d_band_centre_of_the_bonded_atoms_when_clean_eV": 1.01, "largest_move_of_a_slab_atom_Å": 0.23, "wavenumbers_cm-1": "227i 53 110 113 172 180 264 357 803 839 1012 1230", "structure_Å": "F1 0.00 0.00 2.11; Si2 -0.94 1.00 1.26; H3 -1.19 2.99 0.43; F4 -1.77 1.74 2.43; Ti(s) -0.50 1.99 -1.05; Si(s) -2.34 -0.15 -0.30; Si(s) -0.60 4.51 0.02"}}, "run_times": ["a search for a fragment's poses with the learned potential PET-MAD (94 atoms): 554 s on 16 vCPUs (AMD EPYC).", "a search for a step's saddles with the learned potential PET-MAD (94 atoms): 689 s on 16 vCPUs (AMD EPYC).", "rev-vdW-DF2 search for a saddle and its ends in our DFT code, with the learned potential PET-MAD choosing the steps (94 atoms): 591 s on 16 vCPUs (Intel Xeon).", "rev-vdW-DF2 relaxation of a slab in our DFT code (90 atoms): 52 s on 16 vCPUs (Intel Xeon).", "rev-vdW-DF2 single point on a slab in our DFT code, with a search for lower electronic states, 3 runs (90 to 94 atoms): 31 to 309 s each on 16 vCPUs (AMD EPYC, Intel Xeon).", "r²SCAN+rVV10 single point on a slab in our DFT code, with a search for lower electronic states, 2 runs (90 to 94 atoms): 119 to 196 s each on 16 vCPUs (AMD EPYC).", "optB88-vdW single point on a slab in our DFT code, with a search for lower electronic states, 2 runs (90 to 94 atoms): 33 to 64 s each on 16 vCPUs (AMD EPYC).", "RPBE single point on a slab in our DFT code, with a search for lower electronic states, 2 runs (90 to 94 atoms): 44 to 108 s each on 16 vCPUs (AMD EPYC, Intel Xeon).", "searches for saddles and their ends with a learned potential, and not DFT (94 atoms): 15 s on one shared H100.", "rev-vdW-DF2 force constants of an adsorbate by finite differences in our DFT code (94 atoms): 418 s on 16 vCPUs (Intel Xeon)."]}